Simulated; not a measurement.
{"formula": "BaCa3Ga2", "space_group": "Cmmm", "property": "Bader charges", "method": {"name": "r²SCAN, with Bader's analysis of the density", "program": "our DFT code", "known_error": "In our tests on over 100 crystals, our DFT code's and VASP's mean charges of an element differed by 0.01 e in the median, and by about 0.3 e at most, in perchlorates, where our DFT code's match a calculation with all the electrons."}, "notes": ["Sites are numbered by element in the order of the structure's list, and are given only where an element's atoms differ by 0.05 e or more.", "A Bader charge is not an oxidation state: in a salt it's usually smaller, and in an alloy it also counts how the atoms share the space.", "Our own script averages the atoms' charges, and gives any maximum of the density on a bond between two like atoms of a non-metal or metalloid to those atoms.", "Electrons between the atoms, as in an electride, count as an atom's unless the density has a maximum there."], "caution": "The crystal's structure or ground state is in some doubt; see the notes after the results.", "structure": {"cell": {"a": 8.347, "b": 12.425, "c": 4.227}, "sites": [["Ba", "2a", 0, 0, 0], ["Ca", "2c", 0.5, 0, 0.5], ["Ca", "4f", 0.25, 0.25, 0.5], ["Ga", "4i", 0, 0.3064, 0]], "relaxed_in": "r²SCAN", "starting_structure": "a calculated one from the Alexandria database"}, "values": {"mean_charges_e": {"Ba": 0.83, "Ca": 1.18, "Ga": -2.18}, "charges_of_unlike_sites_e": {"Ca1": 1.06, "Ca2": 1.24}, "mean_basin_volumes_Å3": {"Ba": 44.4, "Ca": 20.8, "Ga": 56.2}}, "ground_state": {"method": "r²SCAN", "program": "our DFT code", "energy_above_hull_meV_per_atom": 157, "magnetic_order": "antiferromagnetic"}, "notes_on_the_results": {"notes": ["The remaining notes are on the crystal's structure and ground state.", "The crystal's relaxation began in space group P6/mmm with 6 atoms in the primitive cell, and didn't keep that symmetry.", "DFT often gives a metal weak moments that the real one lacks, so this one's may not be real."]}, "run_times": {"this_property": ["Our DFT code, r²SCAN single point with Bader charges (12 atoms, 264 k-points, spin-polarised): 66 s on 16 vCPUs (AMD EPYC)."]}}